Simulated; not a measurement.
{"formula": "VB", "space_group": "I4_1/amd", "property": "optical response and colour of a metal", "method": {"name": "r²SCAN", "program": "dft", "known_error": "In our tests on 21 metals, its reflectance near 633 nm missed the measured one by 4 percentage points in the median, but by 19 to 28 in copper, TiN and AuAl₂, and in an earlier test by 38 in VN."}, "notes": ["The spectrum is that of independent particles, without local fields or spin–orbit coupling. The free electrons' damping isn't calculated, but taken as 0.1 eV. The transitions between bands are smeared by 0.1 eV, and their lifetimes, which would smooth peaks and dips, are left out.", "A reflectance is a flat surface's at normal incidence, and the colour is that of its mirror reflection in daylight. They and ε are means over polarisations. The film is free-standing and has that mean ε, and the sunlight is AM1.5G. The sphere is far smaller than the wavelength, and a value for a range is a mean over photon energy.", "The lowest plasmon is taken as the first energy at which ε₁ rises through zero with an ε₂ under 2, or under 5 if that zero is sharp."], "structure": {"origin_choice": 2, "cell": {"a": 2.988, "c": 16.054}, "sites": [["V", "8e", 0, 0.25, 0.0743], ["B", "8e", 0, 0.25, 0.2189]], "relaxed_in": "r²SCAN", "starting_structure": "a guess, made by putting other elements into another crystal's structure, and relaxing or resizing it with learned potentials"}, "values": {"unscreened_plasma_energy_of_free_electrons_eV": 3.87, "least_unscreened_plasma_energy_over_polarisations_eV": 3.81, "polarisation_of_plasmon_and_onset": "none, as they are those of the mean ε", "lowest_plasmon_eV": null, "interband_onset_eV": null, "reflectance_percent": {"450 nm": 52, "550 nm": 53, "633 nm": 53, "650 nm": 53}, "permittivity_at_633_nm": {"ε1": 4.8, "ε2": 23}, "interband_ε2": {"0.5 eV": 61, "0.75 eV": 50, "1 eV": 38, "1.25 eV": 29, "1.5 eV": 26, "2 eV": 23, "3 eV": 16, "5 eV": 10}, "colour_CIELAB": {"L*": 78, "a*": 0, "b*": 1, "C*": 1}, "sunlight_absorbed_by_an_opaque_piece_percent": 43, "daylight_through_a_10_nm_film_percent": 20, "width_of_hyperbolic_range_eV": 0.0, "absorption_of_a_small_sphere_in_water_um2_per_um3": {"400 to 700 nm": 12, "700 to 1350 nm": 4.9}, "mean_interband_ε2_from_800_to_2500_nm": 40}, "ground_state": {"method": "r²SCAN", "program": "dft", "energy_above_hull_meV_per_atom": 11, "magnetic_order": "none"}, "notes_on_the_results": {"notes": ["The free electrons' plasma energy is 3.87 eV (3.8 across c and 4.0 along c). The mean ε₁ first rises through zero at 1.29 eV, but with an ε₂ of 28 that is too damped to count as a plasmon. The mean ε has no plasmon up to 24 eV.", "Up to 8 eV, the mean ε₂ of the transitions between bands has a local peak of 18 at 4.1 eV. It is already over 1 at 0.3 eV, the lowest energy that is looked at, so no onset is given.", "At 633 nm, depending on the polarisation, it reflects 51% across c and 57% along c, a contrast of 6 points.", "The absorption of a small sphere of it in water has no strong, clear peak between 0.5 and 5 eV, but rises to 51 μm² per μm³ by 5 eV. The sphere's plasmon needs ε₁ near −3.5 and a small ε₂.", "From 2.16 eV to 3.13 eV, ε₁ is negative for one polarisation and positive for another, and that is the widest of several such stretches. But to count as hyperbolic it has to be larger in size than ε₂ in both, and no such range is 0.05 eV wide. Within that stretch it comes nearest at 2.79 eV, where ε is 2.9 + 20i across c and −2.5 + 17i along c.", "The remaining notes are on the crystal's structure and ground state.", "The crystal lies 11 meV per atom above another structure of this formula, a measured one (COD 2107291) in space group Cmcm."]}, "run_times": {"this_property": ["r²SCAN single point with independent-particle optics (8 atoms, 800 k-points, 46 empty bands): 7.4 min on 4 vCPUs (AMD EPYC)."]}}